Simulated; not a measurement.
{"formula": "TbRu2CP", "space_group": "Cmcm", "property": "electron–phonon coupling and superconductivity", "method": {"name": "Harmonic phonons and their coupling to the electrons by linear response in r²SCAN, without spin–orbit coupling, and then the isotropic Eliashberg equations, with an assumed μ* of 0.13, the conventional value (arXiv:cond-mat/9604124), which we take at the phonons' root mean square energy", "program": "our DFT code", "known_error": "In our tests on 39 superconductors it gave 0.3 to 5.5 times the measured transition temperature, and typically 1.3 times, on 20 its λ was typically 1.5 times the value inferred from experiment, and a few metals that hardly superconduct, or don't, got transitions of up to 12 K, but no crystal in those tests has 4f moments."}, "notes": ["The mesh of phonons stands for a supercell 13 Å wide. The electrons' smearing of 0.4 eV, with which the phonons were calculated, can hide a weak charge-density wave. For the sums over the Fermi surface, the phonons and their coupling were interpolated onto a much denser mesh.", "With an eighth of the points on the mesh for the Fermi surface, λ comes out within 1%. The full mesh's density of states is within 3% of the converged one. The phonons' own mesh wasn't refined. At q = (0, 0, 0.5), q = (0, 1, 0.5) and q = (0.5, 0.5, 0) in the reciprocal axes of the cell that is given, where a distortion would double the primitive cell, the phonons are merely interpolated, so an instability there could be missed.", "The 4f moments of Tb, which would break the pairs and could remove any transition, are left out.", "A transition temperature of zero means that none was found down to 0.1 K.", "The remaining notes are on the crystal's structure and ground state.", "Tb is calculated as trivalent, with its 4f electrons held in the core, so their moment and levels are left out. Its PAW file is pslibrary's, regenerated with an added f projector that was set by agreement with VASP."], "structure": {"cell": {"a": 3.784, "b": 10.955, "c": 7.037}, "sites": [["Tb", "4c", 0, 0.4554, 0.25], ["Ru", "8f", 0, 0.1657, 0.0535], ["C", "4a", 0, 0, 0], ["P", "4c", 0, 0.7308, 0.25]], "relaxed_in": "r²SCAN", "starting_structure": "a calculated one from the Materials Project"}, "values": {"electron_phonon_coupling_lambda": 0.3, "lambda_by_the_element_that_moves": {"Tb": 0.06, "Ru": 0.14, "C": 0.06, "P": 0.04}, "three_lowest_branches_share_of_lambda_percent": 13, "most_strongly_coupled_share_of_the_zone_that_gives_half_of_lambda_percent": 43, "superconducting_temperature_without_4f_moments_K": 0.0, "superconducting_temperature_at_other_mu_star_without_4f_moments_K": {"0.10": 0.11, "0.16": 0}, "superconducting_temperature_anisotropic_without_4f_moments_K": 0.0, "sommerfeld_coefficient_with_phonon_enhancement_mJ_per_K2_per_mol_of_formula_units": 4.5, "states_of_both_spins_at_fermi_level_per_eV_per_atom": 0.3, "plasma_energy_eV": 3.2, "root_mean_square_fermi_speed_1e6_m_per_s": 0.45, "coupling_weighted_logarithmic_mean_phonon_energy_meV": 25, "coupling_weighted_root_mean_square_phonon_energy_meV": 36, "lambda_times_mean_square_phonon_energy_meV2": 380, "phonon_energy_below_which_half_of_lambda_lies_meV": 23, "highest_phonon_energy_meV": 110}, "ground_state": {"method": "r²SCAN", "program": "our DFT code", "energy_above_hull_meV_per_atom": 0, "magnetic_order_without_4f_moments": "none"}, "run_times": {"this_property": ["Our DFT code, r²SCAN single point, 2 runs (10 atoms): 11 s (72 k-points) and 12 s (600 k-points) on 4 vCPUs.", "Our DFT code, r²SCAN relaxation (10 atoms, 300 k-points, 3 steps): 7 s on 16 vCPUs (Intel Xeon).", "Our DFT code, r²SCAN DFPT electron–phonon coupling with its ground state, Boltzmann resistivity and Eliashberg equations (10 atoms, 324 k-points, 12-point q-mesh, 6,144-point fine k- and q-mesh): 49 min on 60 vCPUs (AMD EPYC).", "Together these used 49 vCPU-hours."]}}